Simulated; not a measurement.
{"formula": "MgZn13", "space_group": "Fm-3c", "property": "orbital make-up of the electronic states", "method": {"name": "r²SCAN, with Löwdin's projections of the states", "program": "our DFT code", "known_error": "In our tests on 61 crystals, our DFT code and VASP agreed within 0.05 eV on a centre and 1 point on a share nine times in ten, but another choice of orbitals often changes a share by 10 to 60% of itself, and typically moves a centre by 0.1 eV, or by 0.3 for an early metal's d and 0.7 for a metal's p."}, "notes": ["Our DFT code projects the states on free atoms' orbitals, made orthogonal by Löwdin's method, and our own script averages over energy, so counts and shares are approximate.", "A shell's centre is the mean energy of the middle 80% of its filled states, over all its element's atoms, and its marks are the means around their 10% and 90% points. Its count includes its share of the bonds, so a formally empty shell has one too.", "In our tests against measurement (in arXiv:1505.05245 and arXiv:2007.11150), r²SCAN put the d states of Zn and Cd 1.6 to 3.2 eV too high.", "Energies are from the Fermi level, and states are counted down to −17 eV. A shell may have gaps between its marks, so its centre is a mean and needn't be a level. Weight in a distant band can pull a mark far out, and the centre too.", "Densities of states are of both spins, and are converged to about 5%, except beside narrow peaks and in dips. Those at the Fermi level are averaged over about 0.1 eV, so beside a steep edge they take in its tail."], "caution": "Some of these results are doubtful; see the notes after them.", "structure": {"cell": {"a": 12.011}, "sites": [["Mg", "8a", 0.25, 0.25, 0.25], ["Zn", "8b", 0, 0, 0], ["Zn", "96i", 0, 0.1197, 0.1805]], "relaxed_in": "r²SCAN", "starting_structure": "a guess, made by putting other elements into another crystal's structure, and relaxing or resizing it with learned potentials"}, "values": {"filled_shells": {"Zn 3d": {"electrons_per_atom": 10.0, "centre_eV": -8.12, "lower_mark_eV": -8.9, "upper_mark_eV": -7.5}}, "states_at_the_fermi_level_per_eV_per_atom": 0.12, "mean_states_per_eV_per_atom_in_ranges_from_the_fermi_level": {"−1.5 to 0 eV": 0.23, "−0.3 to 0 eV": 0.13, "0 to 0.3 eV": 0.14, "0 to 1.5 eV": 0.28}, "shares_at_the_fermi_level_percent": {"Zn 3d": 2, "the rest": 98}, "states_at_the_fermi_level_per_eV_per_atom_of_its_element": {"Zn 3d": 0.003}}, "ground_state": {"method": "r²SCAN", "program": "our DFT code", "energy_above_hull_meV_per_atom": 29, "magnetic_order": "none"}, "notes_on_the_results": {"notes": ["Within 1.5 eV of the Fermi level the density of states, per eV and atom and averaged over about 0.1 eV, is highest (0.37) at −1.00 eV. Within 1.5 eV of the Fermi level it is lowest (0.093) at −0.50 eV.", "The rest of the states lies in shells that aren't named, such as most elements' outer s, or in no orbital, as between the atoms. At the Fermi level it is so large that the named shells are a poor description. Most metals' empty p shells aren't projected on, so their neighbours' counts and shares take in part of that weight."]}, "run_times": {"this_property": ["Our DFT code, r²SCAN single point with density of states (28 atoms, 5×5×5 k-mesh, 10×10×10 k-mesh for the density of states): 64 s on 16 vCPUs (Intel Xeon)."]}}